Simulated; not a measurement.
{"formula": "SnGeF6", "space_group": "C2/m", "property": "refractive index and optical absorption", "method": {"name": "r²SCAN by independent particles, moved to HSE06's gap, without excitons, local fields, phonons or spin–orbit coupling", "program": "dft", "known_error": "In our tests on 54 crystals with direct gaps over 1.2 eV, it missed the refractive index measured below the gap by 3% on average, while Abbe numbers were about a quarter too high, and absorption near the edge was often only half the measured."}, "notes": ["The onsets rest on HSE06's gap, which is too narrow in such halides, and leave out excitons, which lower a real edge and so take back part of that error. In our tests on five, that gap lay from 1.5 eV under the measured edge of absorption to 0.3 above it.", "Coordinates of k are in the reciprocal axes of the conventional cell.", "The remaining notes are on the crystal's structure and ground state.", "The gap of a halide in r²SCAN is typically 25 to 35% too narrow, by our tests."], "values": {"refractive_index_at_long_wavelengths": 1.66, "electronic_permittivity": 2.76, "refractive_index_at_589_nm": 1.69, "refractive_index_at_589_nm_by_polarisation": {"at 27° from c": 1.67, "along b": 1.69, "at 46° from a": 1.71}, "birefringence_at_long_wavelengths": 0.035, "birefringence_at_589_nm": 0.036, "abbe_number": 36, "onset_of_direct_absorption_at_1_per_μm_eV": 5.93, "onset_above_band_gap_eV": 0.33, "onset_of_direct_absorption_at_10_per_μm_eV": 6.01, "direct_absorption_at_589_nm_per_μm": 0, "efficiency_of_an_ideal_solar_cell_0.5_μm_thick_by_direct_absorption_percent": 0.0}, "structure": {"cell": {"a": 6.74, "b": 6.614, "c": 5.008, "beta": 109.04}, "sites": [["Sn", "2a", 0, 0, 0], ["Ge", "2d", 0, 0.5, 0.5], ["F", "4i", 0.2358, 0, 0.5089], ["F", "8j", 0.0808, 0.3108, 0.7749]], "relaxed_in": "r²SCAN", "starting_structure": "a calculated one from the Open Quantum Materials Database"}, "ground_state": {"method": "r²SCAN", "program": "dft", "energy_above_hull_meV_per_atom": 38, "magnetic_order": "none"}, "notes_on_the_results": {"notes": ["Every transition is moved up by 0.92 eV, which makes the least direct gap 5.93 eV, as in HSE06. The band gap in HSE06 is 5.60 eV, and without phonons nothing is absorbed between the two.", "The transition across r²SCAN's least direct gap, at the zone-boundary point k = (0.5, 0.5, 0), is allowed: its Kane energy 2|p|²/m is 3.16 eV, as a mean over polarisations.", "Some polarisation reaches 1 per μm at 5.93 eV, and at 6.14 eV all of them do, a spread of 0.22 eV. The first polarisation lies along b and the last at 4° from c, 90° apart.", "Up to 13 eV, the mean ε₂, smoothed by 0.1 eV, has peaks of 4.7 at 6.4 eV and 3.9 at 8.2 eV.", "The remaining notes are on the crystal's structure and ground state.", "The crystal lies 38 meV per atom above another structure of this formula, one from Alexandria in space group C2/c."]}, "run_times": {"this_property": ["HSE06 single point with band energies (8 atoms, 48 k-points, bands at 5 k-points): 11 s on 16 vCPUs (AMD EPYC).", "r²SCAN single point with independent-particle optics (8 atoms, 144 k-points, 59 bands, k·p interpolation between the k-points): 29 s on 4 vCPUs (AMD EPYC).", "r²SCAN single point with independent-particle optics (8 atoms, 144 k-points, 1 k-point for the optics, 16 empty bands): 10 s on 4 vCPUs (AMD EPYC).", "Together these used 5.5 vCPU-minutes."]}}